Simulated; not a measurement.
{"formula": "ScAl7N8", "space_group": "Cm", "property": "surface energy and band edges", "of": {"face": "(2 0 -1)", "terminations": ["N (out of 4 N), with ScAl3 at 1.92 Å beneath it as cut", "3 N (out of 4 N), with 4 Al at 0.55 Å beneath it as cut"]}, "method": {"name": "r²SCAN on a slab", "program": "dft"}, "notes": ["The cut shares one plane's atoms unevenly between the two sides, and a face that ends in a whole plane can have very different values.", "The cut breaks 14.4 Al–N (1.91 to 1.95 Å) and 2.9 Sc–N (2.07 Å) bonds per nm², for the two new faces together.", "The slab's two sides differ, so its energy and stress are their means, and any pair of numbers is in the order of the terminations.", "The slab is bare and stoichiometric. A learned potential (PET-OMat) chose its cut.", "The remaining notes are on the crystal's structure and ground state.", "The gap in r²SCAN is typically 20 to 30% too narrow, by our tests."], "caution": "Some of these results are doubtful; see the notes after them.", "values": {"mean_surface_energy_J_per_m2": null, "ionisation_energy_eV": null, "electron_affinity_eV": null}, "structure": {"cell": {"a": 10.037, "b": 6.321, "c": 7.426, "beta": 132.42}, "sites": [["Sc", "2a", 0, 0, 0], ["Al", "2a", 0.0914, 0, 0.6677], ["Al", "2a", 0.5068, 0, 0.0055], ["Al", "2a", 0.5827, 0, 0.6645], ["Al", "4b", 0.2544, 0.253, 0.5017], ["Al", "4b", 0.3413, 0.2476, 0.1728], ["N", "2a", 0.2063, 0, 1.0004], ["N", "2a", 0.2828, 0, 0.6683], ["N", "2a", 0.7004, 0, 0.0034], ["N", "2a", 0.762, 0, 0.6476], ["N", "4b", 0.0329, 0.2643, 0.1804], ["N", "4b", 0.4455, 0.2523, 0.5033]], "relaxed_in": "r²SCAN", "starting_structure": "an ordered model of a disordered alloy, made by putting other elements into a structure from the Materials Project or the Crystallography Open Database and relaxing it with the learned potential PET-OMat", "slab": {"atoms": 64, "thickness_A": 20.1, "surface_cell": {"a": 6.32, "b": 6.33, "gamma": 120.0}}}, "ground_state": {"method": "r²SCAN", "program": "dft", "energy_above_hull_meV_per_atom": 84, "magnetic_order": "none"}, "notes_on_the_results": {"notes": ["As cut, the slab has an electric field inside, from a polar cut or from charge that passes between its sides, and it wasn't relaxed. Another termination of this face needn't have one. Such a field tilts a slab's levels, and makes its energy depend on its thickness. So its figures are unreliable, and none is given as a value."], "on_the_method": {"known_error": "None applies, since it gives no value."}}, "run_times": {"this_property": ["The learned potential PET-OMat, first guess at the structure, which DFT may not use (16 atoms): 8 s on 4 vCPUs (Intel Xeon).", "The learned potential PET-OMat, screening and relaxations of candidate slabs, 4 runs (at most 128 atoms): from 62 s (1 face) to 7.9 min (14 faces) on 16 vCPUs (Intel Xeon), summing to 13 min.", "r²SCAN single point, 16 runs: from 10 s (48 atoms, 16 k-points, cell with vacuum) to 3.8 min (80 atoms, 90 k-points, cell with vacuum) on 16 vCPUs (AMD EPYC), summing to 16 min.", "r²SCAN single point, 7 runs: from 11 s (16 atoms, 80 k-points) to 55 s (64 atoms, 8 k-points, cell with vacuum) on 4 vCPUs, summing to 2.6 min.", "r²SCAN relaxation in a fixed cell (32 atoms, 9 k-points, cell with vacuum, 5 steps): 40 s on 4 vCPUs (Intel Xeon Platinum 8259CL).", "r²SCAN relaxation in a fixed cell, 6 runs (cell with vacuum): from 17 s (48 atoms, 9 k-points, 5 steps) to 2.4 min (80 atoms, 42 k-points, 5 steps) on 16 vCPUs (AMD EPYC), summing to 4.9 min.", "r²SCAN single point with band energies, 2 runs (cell with vacuum): 34 s (48 atoms, 16 k-points, bands at 24 k-points) and 59 s (96 atoms, 8 k-points, bands at 17 k-points) on 16 vCPUs (AMD EPYC).", "r²SCAN single point with band energies, 2 runs (16 atoms, bands at 1 k-point): 6 s (32 k-points) and 7 s (45 k-points) on 4 vCPUs (AMD EPYC).", "HSE06 single point with band energies (16 atoms, 32 k-points, bands at 3 k-points): 11 s on 16 vCPUs (AMD EPYC).", "HSE06 single point, 3 runs (cell with vacuum): from 1.9 min (32 atoms, 9 k-points) to 20 min (48 atoms, 16 k-points) on 16 vCPUs (AMD EPYC), summing to 30 min.", "Together these used 18 vCPU-hours.", "These runs were for 5 cuts of its faces together."]}}